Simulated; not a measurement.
{"subject": "Diffusion of one Co adatom on Co(0001) under 1.5% of biaxial compression", "series": ["Adatoms on Co(0001) under 1.5% of biaxial compression, in which the adatom changes", "Co adatoms on Co(0001), under strain, in which the biaxial strain changes"], "substrate": "The cell has Co₆₄ and one adatom, in 9.91 × 9.91 Å at 60°, and is 22.0 Å high. It was cut from the hcp crystal (a = 2.516 Å in RPBE, and r²SCAN+rVV10's c/a of 1.626), with close-packed rows along x, and its lowest 32 atoms are held. In RPBE the slab's moments of over 0.3 μB are all parallel. The clean slab was relaxed in each semilocal method, also from one random shake, which found nothing lower by over 0.02 eV. No other reconstruction was tried, whatever the real face does.", "method": {"RPBE": "Plane-wave PAW in the DFT code, with a cutoff of 420 eV (the middle of a smooth one), 3 × 3 k-points centred on Γ, Gaussian smearing of 0.15 eV extrapolated to zero, and a dipole correction. Spin is collinear, with a free moment. Each site and saddle is converged to 0.03 eV/Å on DFT's own forces, and each saddle's DFT curvature along its path is negative or nearly zero, unless a doubt says otherwise. Forces had an SCF tolerance of 1e-6 eV an atom, which is looser than the default. Each energy had the default, and the program's search for lower electronic states. In a magnetic slab that search keeps the order of the slab's moments.", "r²SCAN+rVV10": "Converged in the same way at its own lattice constant (-2.1%), with a cutoff of 510 eV. RPBE's points didn't give its barriers, so it had a search of its own, from those paths.", "search": "The learned potential PET-OMat-S v1.0.0, corrected to this case's 12 RPBE points, proposed the structures. From 6 unlike places it found 2 sites and traced 2 paths between sites, and 4 exchanges with one surface atom, of which DFT followed the lowest if it came within about 0.6 eV of the hops. Every energy here is DFT's, but which sites a saddle joins, and the stability of each point in other directions, rest on that corrected potential.", "left_out": "The energies have no zero-point or thermal part, and no spin–orbit coupling. The cell is neutral, and the surface has no defects but those named."}, "known_errors": ["No measurement on a strained, capped, alloyed or partly covered metal was compared. Against 87 measured barriers on flat faces, mostly of metals, r²SCAN+rVV10's median error is 26% (0.08 eV), more often too high than too low, which misses our mark of 20%. Between cases that share an adatom or a substrate and differ by over 0.1 eV, it has the right order in 169 of 186 pairs, with a mean error of 47% of the mean difference. The measurements have errors too, and those of different laboratories sometimes differ severalfold. On the 67 that all three have, the median errors are 25% in r²SCAN+rVV10, 26% in PBEsol and 19% in RPBE.", "Against 26 measured adsorption energies of metal atoms, nearly all on metals, r²SCAN+rVV10's median error is 26% (0.53 eV; always guessing the measured median gives 15%), and it binds too strongly in 21. That misses our mark of 10%.", "A harder search from other starts, begun on another potential, was made for 24 random cases of this sort. It changed none of 31 barriers by over 0.03 eV, and 2 more had a value in only one of the searches. Rearranged structures are only met by chance, and it met one over 0.1 eV below the usual search's lowest in 1 of those cases. In one its lowest site was 1.6 eV (20%) higher.", "In 15 random cases on flat metals, two more layers with a finer k-mesh and more vacuum changed barriers by a mean of 0.01 eV (2% of their mean size) and at most 0.03 eV, and adsorption energies by a mean of 0.04 eV (1% or less of their mean size) and at most 0.14 eV. In 1 case the larger cell gave no barrier. In one more the two cells' lowest sites were unlike structures, 2.8 eV apart.", "In 11 random cases on flat metals, a wider cell changed barriers by a mean of 0.01 eV (3% of their mean size) and at most 0.07 eV, and adsorption energies by a mean of 0.04 eV (1% of their mean size) and at most 0.11 eV. In one more the two cells' lowest sites were unlike structures, 1.1 eV apart."], "meanings": "An adsorption energy is from the clean slab and the free atom, and is negative where the atom binds. A barrier for hopping is the highest saddle on the lowest route that was found from the adatom's lowest site to a copy of it, less that site's energy. A structure counts as rearranged, and not as a site, if an atom of the slab has left its place, or if the adatom lies over 2 Å below where it would touch the slab from above (by covalent radii).", "energies_eV": {"barrier for hopping, in the easiest direction": {"RPBE": 0.121, "r²SCAN+rVV10": 0.062}, "adsorption energy": {"RPBE": -3.326, "r²SCAN+rVV10": -3.956}}, "rates_per_second": {"about": "At 25, 100, 250 and 400 °C, for crossing one copy of that saddle from the site that its barrier counts from, by transition-state theory with no tunnelling or recrossing. Every method takes RPBE's prefactors, which treat the adatom alone, on a held slab, as a quantum harmonic oscillator. The prefactors haven't been checked against measurements, and an error of 0.1 eV in a barrier changes a rate 49-fold at 25 °C and 5.6-fold at 400 °C.", "hopping, in the easiest direction": {"prefactor": "2.5e12, 2.5e12, 2.5e12, 2.5e12 (from vibrations of 3.1, 3.2 and 6.8 THz at the site, and 4.0 and 6.7 THz across the saddle)", "RPBE": "2.3e10, 5.9e10, 1.7e11, 3.1e11", "r²SCAN+rVV10": "2.3e11, 3.7e11, 6.4e11, 8.6e11"}}, "routes_in_RPBE": {"barrier for hopping, in the easiest direction": "Routes of this height span the whole plane. On the corrected potential one of them has 2 moves, of 1.4 and 1.4 Å, and advances by (2.5, 0.0) Å."}, "sites_and_saddles_in_RPBE": {"lowest site": {"place": "an hcp hollow (above an atom of the second layer)", "nearest_neighbours_A": "3 Co at 2.28", "height_over_the_clean_slab's_outermost_atom_A": 1.76, "most_displaced_atom_of_the_slab": "Co, by 0.06 Å", "adatom's_Bader_charge_e": 0.08, "adatom's_Hirshfeld_moment_muB_along_the_top_layer's": 2.16, "change_in_the_work_function_eV": -0.53, "atoms_around_the_adatom_A": "Co 0.00 0.00 0.00; Co -1.28 -0.74 -1.73; Co 0.00 1.48 -1.73; Co 1.28 -0.74 -1.73; Co -2.47 1.43 -1.74; Co 0.00 -2.85 -1.74; Co 2.47 1.43 -1.74; Co 0.00 0.00 -3.73; Co -2.48 -2.86 -1.77; Co -3.72 -0.72 -1.77; Co 2.48 -2.86 -1.77; Co -1.24 3.58 -1.77; Co 3.72 -0.72 -1.77; Co 1.24 3.58 -1.77"}, "saddle of the hop": {"energy_over_the_lowest_site_eV": 0.121, "place": "a bridge", "nearest_neighbours_A": "2 Co at 2.23, 1 Co at 2.57", "height_over_the_clean_slab's_outermost_atom_A": 1.77, "most_displaced_atom_of_the_slab": "Co, by 0.12 Å", "adatom's_Bader_charge_e": 0.08, "adatom's_Hirshfeld_moment_muB_along_the_top_layer's": 2.18, "change_in_the_work_function_eV": -0.54, "adatom's_rough_share_of_the_motion_along_the_path": 0.95, "atoms_around_the_adatom_A": "Co 0.00 0.00 0.00; Co 0.79 1.06 -1.80; Co -0.52 -1.22 -1.80; Co -1.70 0.98 -1.66; Co 1.96 -1.13 -1.69; Co -0.49 3.15 -1.77; Co -2.98 -1.15 -1.77; Co 3.24 1.00 -1.77; Co 0.75 -3.31 -1.78; Co 0.75 -0.44 -3.76; Co 1.99 3.16 -1.79; Co -1.74 -3.31 -1.79; Co -1.73 -0.43 -3.76; Co -0.50 1.71 -3.76"}, "other site 1": {"energy_over_the_lowest_site_eV": 0.088, "place": "an fcc hollow (above no atom of the second layer)", "nearest_neighbours_A": "3 Co at 2.30", "height_over_the_clean_slab's_outermost_atom_A": 1.8, "most_displaced_atom_of_the_slab": "Co, by 0.05 Å", "adatom's_Bader_charge_e": 0.08, "adatom's_Hirshfeld_moment_muB_along_the_top_layer's": 2.18, "change_in_the_work_function_eV": -0.56, "atoms_around_the_adatom_A": "Co 0.00 0.00 0.00; Co 1.27 0.74 -1.76; Co 0.00 -1.47 -1.76; Co -1.28 0.73 -1.76; Co 2.47 -1.43 -1.77; Co 0.00 2.86 -1.77; Co -2.48 -1.43 -1.77; Co 1.24 -0.72 -3.77; Co 0.00 1.43 -3.77; Co -1.24 -0.72 -3.77; Co 3.72 0.71 -1.80; Co 2.48 2.87 -1.80; Co 1.24 -3.58 -1.80; Co -1.24 -3.58 -1.80; Co -2.48 2.86 -1.80; Co -3.72 0.71 -1.80"}}, "in_the_other_searches": {"r²SCAN+rVV10": {"lowest site": {"place": "an fcc hollow (above no atom of the second layer)", "nearest_neighbours_A": "3 Co at 2.27", "size_of_the_adatom's_moment_muB": 2.33}, "saddle of the easiest hop": {"place": "a bridge", "nearest_neighbours_A": "2 Co at 2.21, 1 Co at 2.52", "size_of_the_adatom's_moment_muB": 2.35}}}, "clean_surface": {"work_function_eV": {"RPBE": 4.82, "r²SCAN+rVV10": 5.18}, "top_layer's_d_band_centre_from_the_Fermi_level_eV": {"RPBE": {"Co": -1.39}}, "largest_Hirshfeld_moment_of_an_atom_muB": {"RPBE": 1.73, "r²SCAN+rVV10": 1.85}}, "free_atom": {"moment_muB": {"RPBE": 3.0, "r²SCAN+rVV10": 3.0}}, "run_times": ["r²SCAN+rVV10 relaxation of a bulk metal in the DFT code (2 atoms): 14 s on 8 vCPUs (AMD EPYC).", "r²SCAN+rVV10 relaxation of a clean slab (64 atoms): 323 s on 16 vCPUs (AMD EPYC).", "RPBE relaxation of a bulk metal in the DFT code (2 atoms): 13 s on 8 vCPUs (AMD EPYC).", "RPBE relaxation of a clean slab, 2 runs (64 atoms): 67 to 298 s each on 16 vCPUs (Intel Xeon).", "search for sites and paths on the learned potential PET-OMat-S v1.0.0 (65 atoms): 92 s on 8 vCPUs (Intel Xeon).", "RPBE single points that steer the search in the DFT code, 3 runs (65 atoms): 69 to 121 s each on 16 vCPUs (Intel Xeon, Intel Xeon 6975P-C).", "search for sites and paths on the learned potential PET-OMat-S v1.0.0, corrected to the DFT points so far, 4 runs (65 atoms): 99 to 168 s each on 8 vCPUs (Intel Xeon).", "RPBE points that settle a minimum, and its search for lower states, in the DFT code, 2 runs (65 atoms): 232 to 516 s each on 16 vCPUs (AMD EPYC, Intel Xeon).", "RPBE points that settle a saddle, and its search for lower states, in the DFT code (65 atoms): 557 s on 16 vCPUs (Intel Xeon).", "RPBE single point of a clean slab, with the search for lower states, in the DFT code (64 atoms): 170 s on 16 vCPUs (AMD EPYC).", "RPBE states of a free atom in the DFT code (1 atoms): 30 s on 8 vCPUs (AMD EPYC).", "RPBE single points for the adatom's vibrations in the DFT code, 2 runs (65 atoms): 191 to 431 s each on 16 vCPUs (AMD EPYC, Intel Xeon 6975P-C).", "r²SCAN+rVV10 single point of a clean slab, with the search for lower states, in the DFT code (64 atoms): 349 s on 16 vCPUs (AMD EPYC).", "r²SCAN+rVV10 states of a free atom in the DFT code (1 atoms): 152 s on 8 vCPUs (AMD EPYC).", "r²SCAN+rVV10 points that settle a minimum, and its search for lower states, in the DFT code, 2 runs (65 atoms): 495 to 997 s each on 16 vCPUs (AMD EPYC, Intel Xeon).", "r²SCAN+rVV10 points that settle a saddle, and its search for lower states, in the DFT code (65 atoms): 890 s on 16 vCPUs (Intel Xeon).", "r²SCAN+rVV10 single points that steer the search in the DFT code (65 atoms): 163 s on 16 vCPUs (AMD EPYC)."]}